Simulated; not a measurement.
{"fragment": "Cl2", "formula": "Cl2", "face": "CoSi(100)", "about": "Part of a network of reactions for the thermal atomic layer deposition of CoSi on itself. The slab was cut from the crystal at rev-vdW-DF2's lattice (a = 4.419 Å), and is 7.5 Å thick, with its lowest 50% of atoms held and Co and Si outermost. In rev-vdW-DF2 it had the lowest surface energy, by only 1 to 3%, of 29 endings of 6 low-index faces that aren't polar, each in its smallest cell, at chemical potentials midway between those of the film's equilibria with its two neighbouring solids. In rev-vdW-DF2's tests of this slab with Cl, CO and an adatom, a finer k-mesh than the energies' moved an energy of adsorption by up to 0.008 eV (0.5%), a wider cell (where the site was the same) by 0.005 eV (0.3%), and more held layers by 0.01 eV (0.7%), where the percentages are of those energies' mean size. The clean slab has no moment in rev-vdW-DF2, but r²SCAN+rVV10 has a magnetic state that is 20 meV an atom lower, which isn't used.", "method": "Plane-wave PAW DFT. rev-vdW-DF2 made the structures and vibrations, from starts that learned potentials proposed, and r²SCAN+rVV10, optB88-vdW and RPBE are single points on those structures. optB88-vdW is close kin to rev-vdW-DF2, so their agreement shows little, and RPBE has no dispersion, so it binds large fragments too weakly. A star marks what is adsorbed. Each fragment is alone in its cell on a clean face, where a film that grows is crowded and rough. Energies are electronic, with no zero-point energy unless they say so. The slab is Co48Si48, with its lowest 48 atoms held, in a cell of 1.17 nm² by 22.5 Å, with a dipole correction. Its k-mesh is 2×2 shifted for structures and 3×3 for energies, which are extrapolated from a Gaussian smearing of 0.2 eV. Each energy had a search for lower electronic states. rev-vdW-DF2's also tested for a magnet, and the other methods have spin only where it found one. Free molecules and solids were relaxed in rev-vdW-DF2 too, in cells and meshes of their own, and each method has one cutoff for them and the slab. Atoms count as bonded within 1.22 times the sum of their covalent radii plus 0.1 Å, and hollows of different stacking aren't told apart. Wavenumbers are with the slab held still, so by the reduced mass the stretch of a bond to one of its atoms is too low, by up to about half where that atom is much the lighter.", "search": "The learned potential PET-MAD relaxed 40 starts, which were made by docking it at random sites. Another learned potential relaxed 48 more starts. DFT relaxed 2 of the proposed structures.", "known_errors": ["Against 9 binding energies of H, O and small molecules on Ru, Rh and Ir, derived from measurements, the mean absolute error was 0.33 eV (29% of the mean size) in rev-vdW-DF2, 0.49 (43%) in r²SCAN+rVV10, 0.33 (29%) in optB88-vdW and 0.29 (25%) in RPBE. In rev-vdW-DF2, all of them were too strong. RPBE's error is mostly that of NH₃ and two alkanes, which it binds too weakly or not at all. In rev-vdW-DF2, 7 differences between them of over 0.2 eV (0.61 on average) were 25% off, and 100% had the right sign. So rev-vdW-DF2 missed our pass mark (0.2 eV and 25%, with differences under 50% off and 85% right in sign). Trends between faces are barely tested. No measured case had a halogen, a precursor or a large ligand, or was on Mo or a compound.", "A random 75 early fragments were searched again, about three times as hard and from another seed. In rev-vdW-DF2 that found a state over 0.1 eV lower (3% of a mean formation energy) in 6 of them, by at most 0.8 eV. The larger ones among them had had about 50 to 65 starts on PET-MAD, where later ones have 112."], "first_starts_that_became_something_else_on_PET-MAD": {"2 Cl*": 40}, "outcome": "No minimum was found in which it stays whole. In rev-vdW-DF2 the lowest of its starts relaxed to 2 Cl*.", "run_times": ["a search for a fragment's poses with the learned potential PET-MAD (98 atoms): 221 s on 16 vCPUs (AMD EPYC).", "relaxations with a learned potential, and not DFT (98 atoms): 8 s on one shared H100.", "rev-vdW-DF2 relaxation of a slab, 3 runs (96 to 98 atoms): 26 to 169 s each on 16 vCPUs (AMD EPYC).", "rev-vdW-DF2 single point on a slab, with a search for lower electronic states, 2 runs (96 atoms): 20 to 308 s each on 16 vCPUs (AMD EPYC).", "r²SCAN+rVV10 single point on a slab, with a search for lower electronic states (96 atoms): 140 s on 16 vCPUs (AMD EPYC).", "optB88-vdW single point on a slab, with a search for lower electronic states (96 atoms): 38 s on 16 vCPUs (AMD EPYC).", "RPBE single point on a slab, with a search for lower electronic states (96 atoms): 33 s on 16 vCPUs (AMD EPYC)."]}